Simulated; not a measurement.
{"formula": "Ba8Mg2Ag", "space_group": "C2/m", "property": "a calculation that gave no result", "of": {"calculation": "the spins' linear response", "settings": {"transition": "Curie", "functional": "r2SCAN"}}, "method": {"name": "the spins' linear response, for the crystal as relaxed in r²SCAN", "program": "dft"}, "notes": ["The remaining notes are on the crystal's structure and ground state.", "r²SCAN can give a metal moments that are too large, or that the real one lacks, and can choose the wrong order."], "caution": "The crystal's structure or ground state is in some doubt; see the notes after the results.", "structure": {"cell": {"a": 22.005, "b": 6.227, "c": 8.287, "beta": 106.89}, "sites": [["Ba", "4i", 0.0924, 0, 0.4214], ["Ba", "4i", 0.1498, 0, 0.9531], ["Ba", "4i", 0.2908, 0, 0.7064], ["Ba", "4i", 0.4768, 0, 0.2083], ["Mg", "4i", 0.3159, 0, 0.2784], ["Ag", "2a", 0, 0, 0]], "relaxed_in": "r²SCAN", "starting_structure": "a calculated one from the Alexandria database"}, "ground_state": {"method": "r²SCAN", "program": "dft", "energy_above_hull_meV_per_atom": 31, "magnetic_order": "ferromagnetic", "kind_of_order_is_decided_in_this_method": false}, "notes_on_the_results": {"notes": ["The calculation in r²SCAN gave no ordering temperature. The order doesn't hold on the finer mesh, since some of its spins turn over, so there are no values.", "The remaining notes are on the crystal's structure and ground state.", "The magnetic order is undecided, since a rougher run with opposed spins, which are slight within the atomic spheres, ended near or below parallel spins and wasn't followed up."]}, "run_times": {"this_calculation": ["r²SCAN single point (11 atoms, 36 k-points, spin-polarised, light settings): 66 s on 4 vCPUs (Intel Xeon).", "r²SCAN single point with exchange couplings (11 atoms, 225 k-points, spin-polarised): 3.3 h on 16 vCPUs (Intel Xeon).", "Together these used 52 vCPU-hours."]}}